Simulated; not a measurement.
{"formula": "VW2", "space_group": "Fmmm", "property": "Bader charges", "method": {"name": "r²SCAN, with Bader's analysis of the density", "program": "our DFT code", "known_error": "In our tests on over 100 crystals, our DFT code's and VASP's mean charges of an element differed by 0.01 e in the median, and by about 0.3 e at most, in perchlorates, where our DFT code's match a calculation with all the electrons."}, "notes": ["A Bader charge is not an oxidation state: in a salt it's usually smaller, and in an alloy it also counts how the atoms share the space.", "Our own script averages the atoms' charges, and gives any maximum of the density on a bond between two like atoms of a non-metal or metalloid to those atoms.", "Electrons between the atoms, as in an electride, count as an atom's unless the density has a maximum there.", "The values leave out spin–orbit coupling."], "caution": "The crystal's structure or ground state is in some doubt; see the notes after the results.", "values": {"mean_charges_e": {"V": 0.66, "W": -0.33}, "mean_basin_volumes_Å3": {"V": 11.1, "W": 17.0}}, "structure": {"cell": {"a": 3.114, "b": 4.456, "c": 13.007}, "sites": [["V", "4a", 0, 0, 0], ["W", "8i", 0, 0, 0.3363]], "relaxed_in": "r²SCAN", "starting_structure": "a calculated one from the Alexandria database"}, "ground_state": {"method": "r²SCAN", "program": "our DFT code", "energy_above_hull_meV_per_atom": 31, "magnetic_order": "none"}, "notes_on_the_results": {"notes": ["The remaining notes are on the crystal's structure and ground state.", "The crystal lies 31 meV per atom above another structure of this formula, one from OQMD in space group I4/mmm."]}, "run_times": {"this_property": ["Our DFT code, r²SCAN single point with Bader charges (3 atoms, 4,500 k-points): 28 s on 4 vCPUs (AMD EPYC)."]}}